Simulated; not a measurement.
{"step": "Mo(CH2CHCHCH2)3* → Mo(CH2CHCHCH2)2(CH2CHCCH2)* + H*", "covered_by": "CH2CHCHCH2*, 3 in the cell, or 1.7 a nm²", "face": "Mo(110)", "about": "Part of a network of reactions for the thermal atomic layer deposition of Mo on itself. The slab was cut from the crystal at rev-vdW-DF2's lattice (a = 3.149 Å), and is 6.7 Å thick, with its lowest 50% of atoms held. In rev-vdW-DF2's tests of this slab with Cl, CO and an adatom, a finer k-mesh than the energies' moved an energy of adsorption by up to 0.03 eV (1.5%), a wider cell (where the site was the same) by 0.02 eV (0.8%), and more held layers by 0.02 eV (0.9%), where the percentages are of those energies' mean size. ", "method": "Plane-wave PAW DFT in our DFT code. rev-vdW-DF2 made the structures and vibrations, from starts that learned potentials proposed, and r²SCAN+rVV10, optB88-vdW and RPBE are single points on those structures. optB88-vdW is close kin to rev-vdW-DF2, so their agreement shows little. RPBE has no dispersion, so it binds large fragments too weakly, to the slab and to each other. A star marks what is adsorbed. Energies are electronic, with no zero-point energy unless they say so. PET-MAD ran with D3 dispersion. The slab is Mo100, with its lowest 50 atoms held, in a cell of 1.75 nm² by 25 Å, with a dipole correction. Its k-mesh is 2×2 shifted for structures and 3×3 for energies, which are extrapolated from a Gaussian smearing of 0.2 eV. Each energy had a search for lower electronic states. rev-vdW-DF2's also tested for a magnet, and the other methods have spin only where it found one. In a bond or a structure the slab's atoms are marked (s) and the layer's (l), and z is from the slab's highest atom under the layer alone. Atoms count as bonded within 1.22 times the sum of their covalent radii plus 0.1 Å, and hollows of different stacking aren't told apart. Wavenumbers are with the slab held still, so by the reduced mass the stretch of a bond to one of its atoms is too low, by up to about half where that atom is much the lighter. The layer is held still too, so the stretch of a heavy atom's bond to one of its light atoms can be several times too low. The layer's copies are spectators, and whatever the equation names is added to them. Every structure has that same count, which stay whole on the slab but are arranged anew, and its energy is taken against the layer alone, as its own search arranged it, which needn't be the lowest way. What is added can squeeze the spectators into the rest of a small cell, which can cost more than on a wide face at this coverage. Only a metal atom that is added, bare or in a complex, may bond to spectators, and not if one of its ligands is their like. Any other bond to one counts as another species, and so as another step. Whether such a layer would form, or last at a process's temperature, isn't tested here. Each reactant and product is at its lowest found, in a cell of its own with the whole layer. But Mo(CH2CHCHCH2)3* was sought by landing the free molecule, so a lower form may lie behind a barrier. A path may pass through such a form, and the values still count from the given one.", "the_layer_alone_in_rev-vdW-DF2": {"copies_by_their_bonds": {"C to 1 Mo; C to 2 Mo (×2); C to 3 Mo; H to 1 Mo (×2)": 3}}, "search": "The learned potential PET-MAD began 18 scans and 40 guesses with the bonds half made, tried tops in 112 further arrangements of the spectators, and refined the lowest. A further search put DFT's top on the clean face among the spectators. Another search began from a low pose of Mo(CH2CHCHCH2)3* that DFT had relaxed. DFT tried only the lowest few paths, and a lower one may exist. Moves between sites, of the spectators too, are taken to be faster than the step.", "known_errors": ["Against 15 barriers of small molecules on Ru, Rh, Ir and NiAl, derived from measurements (three are those of functionals that match molecular beams, one of them RPBE), the mean absolute error was 0.41 eV (46% of the mean size) in rev-vdW-DF2, 0.50 (55%) in r²SCAN+rVV10, 0.35 (39%) in optB88-vdW and 0.16 (18%) in RPBE. On average rev-vdW-DF2 put the 7 from the gas 0.56 eV (77%) too low, the 5 splittings on the surface 0.29 eV (31%) too low and the 3 recombinations 0.28 eV (22%) too high. In rev-vdW-DF2, 29 differences between them of over 0.2 eV (0.87 on average) were 58% off, and 86% had the right sign. So rev-vdW-DF2 missed our pass mark (0.2 eV and 25%, with differences under 50% off and 85% right in sign). RPBE met it. Trends between faces are barely tested. No measured case had a halogen, a precursor or a large ligand, or was on Mo or a silicide.", "In all 26 whole reactions that were checked against tabulated enthalpies (of metal halides, carbonyls and RuO₄), all four methods put the way from the gaseous precursor to the film too far uphill, by a mean 1.6 to 1.9 eV a molecule (47% to 57% of the mean size). Their spread doesn't show this error, and how it's shared among the steps is unknown.", "That check is of clean faces. Among spectators only two values were checked, water's binding among O on Ru and CO's barrier to burning among O on Rh (with 0.44 of a layer, against the measured 0.5), and the mean absolute error was 0.18 eV (20% of the mean size) in rev-vdW-DF2, 0.33 (37%) in r²SCAN+rVV10, 0.18 (21%) in optB88-vdW and 0.27 (30%) in RPBE. These are too few for a pass.", "A lower arrangement may exist. A fragment that is no step's reactant has seldom had such a start.", "Of 161 random states and tops on covered faces, a search twice as long from another seed found one lower by over 0.1 eV for 29 (18%), by 1.12 eV at most, and only a higher one for 25. It found one for 1 of the 2 that had none.", "In 14 random cases with no spin in the narrower cells, VASP's r²SCAN+rVV10 gave the saddles' heights over their two ends within 0.008 eV of this program's on average (1.0% of their mean size), and 0.04 eV at worst."], "outcome": "The top is a saddle that was converged on DFT's forces, with a negative curvature along its mode. DFT relaxations from its two sides gave the structures before and after it. Those could stop at 0.05 eV/Å, so either may be a shelf and no true minimum.", "top_above_the_reactants_eV": {"covered": {"rev-vdW-DF2": 0.67, "r²SCAN+rVV10": 0.72, "optB88-vdW": 0.74, "RPBE": 0.7, "range": "0.07 eV, 10% of their mean size (0.07 eV without RPBE)"}, "clean": {"rev-vdW-DF2": 0.52, "r²SCAN+rVV10": 0.56, "optB88-vdW": 0.55, "RPBE": 0.55}}, "top_above_the_free_molecule_eV": {"covered": {"rev-vdW-DF2": -3.15, "r²SCAN+rVV10": -3.69, "optB88-vdW": -2.84, "RPBE": 0.63, "range": "4.32 eV, 168% of their mean size (0.85 eV without RPBE)", "signs": "differ, but only by RPBE's"}, "clean": {"rev-vdW-DF2": -6.42, "r²SCAN+rVV10": -7.16, "optB88-vdW": -5.83, "RPBE": -3.09}}, "rise_of_the_top_from_the_clean_face_eV": {"rev-vdW-DF2": 3.27, "r²SCAN+rVV10": 3.48, "optB88-vdW": 2.99, "RPBE": 3.72, "range": "0.73 eV, 22% of their mean size (0.49 eV without RPBE)", "signs": "agree"}, "rates": {"about": "By transition-state theory, at kT/h over the highest in free energy of the top and the two sides, with no tunnelling, diffusion or count of equivalent paths. Where two fragments meet, a constant is per site, and is to be multiplied by both coverages. The adsorbate's atoms vibrate harmonically on a rigid slab, with imaginary modes and those under 50 cm⁻¹ raised to that, which understates the entropy of what is loosely bound. They leave out the layer's own vibrations and the entropy of its arrangements. The products apart have no energy here, so no rise to them is counted.", "°C": [200, 300, 400], "forward": {"rev-vdW-DF2_zero_point_change_to_the_top_eV": -0.12, "rev-vdW-DF2_prefactor_over_the_top_at_300_°C_per_s": "6.1e+12", "log10_rate_constant_per_s": {"rev-vdW-DF2": [6.9, 7.9, 8.7], "r²SCAN+rVV10": [6.3, 7.5, 8.3], "optB88-vdW": [6.2, 7.4, 8.2], "RPBE": [6.5, 7.7, 8.5], "range": [0.7, 0.5, 0.5], "range_without_RPBE": [0.7, 0.5, 0.5]}}, "from_the_gas": {"about": "Of an ideal gas that is trapped at every collision, and then either leaves or takes this step, on 15 sites a nm². It assumes a free way to where the path begins, which may be a ready hole in the layer, so the real chance may be orders of magnitude lower.", "collisions_per_site_and_s_at_10_Pa": [5000.0, 4600.0, 4200.0], "log10_chance_per_collision_if_the_way_in_is_free": {"rev-vdW-DF2": [0.0, 0.0, 0.0], "r²SCAN+rVV10": [0.0, 0.0, 0.0], "optB88-vdW": [0.0, 0.0, 0.0], "RPBE": [-9.4, -9.0, -8.6], "range": [9.4, 9.0, 8.6], "range_without_RPBE": [0.0, 0.0, 0.0]}}}, "in_rev-vdW-DF2": {"apart": {"Mo(CH2CHCHCH2)3*": "Mo to 4 Mo; C to 2 Mo; H to 1 Mo (×5); C to 1 Mo (×6); C to 3 Mo (×4)"}, "along_the_path": {"before": {"eV_against_the_top_on_the_structures_mesh": -0.66, "parting_C25–H26_Å": 1.11, "bonded": "Mo to 4 Mo; C to 2 Mo; H to 1 Mo (×5); C to 1 Mo (×6); C to 3 Mo (×4)"}, "top": {"eV_against_the_top_on_the_structures_mesh": 0.0, "parting_C25–H26_Å": 1.51, "bonded": "Mo to 4 Mo; C to 2 Mo (×2); H to 1 Mo (×6); C to 1 Mo (×6); C to 3 Mo (×3)"}, "after": {"eV_against_the_top_on_the_structures_mesh": -0.69, "parting_C25–H26_Å": 2.31, "bonded": "Mo to 4 Mo; C to 2 Mo (×2); H to 1 Mo (×5); C to 1 Mo (×6); C to 3 Mo (×3); H to 2 Mo"}}, "at_the_top": {"bonds_to_the_slab_Å": {"Mo1–Mo(s)": [2.43, 2.59, 2.9, 2.92], "C2–Mo(s)": [2.35, 2.36], "H3–Mo(s)": [2.14], "C5–Mo(s)": [2.16], "C7–Mo(s)": [2.37, 2.47, 2.59], "H8–Mo(s)": [2.15], "C9–Mo(s)": [2.37], "C12–Mo(s)": [2.21, 2.4, 2.5], "H14–Mo(s)": [1.98], "C15–Mo(s)": [2.54], "C19–Mo(s)": [2.36], "H21–Mo(s)": [2.01], "C22–Mo(s)": [2.35], "C25–Mo(s)": [2.26, 2.35, 2.37], "H26–Mo(s)": [1.77], "C27–Mo(s)": [2.25], "C29–Mo(s)": [2.33, 2.35], "H30–Mo(s)": [2.04]}, "own_bonds_Å": {"C2–C5": 1.46, "C5–C7": 1.46, "Mo1–C9": 2.33, "C7–C9": 1.5, "C12–H14": 1.16, "Mo1–C15": 2.31, "C12–C15": 1.49, "Mo1–C17": 2.16, "C15–C17": 1.46, "Mo1–C19": 2.28, "C17–C19": 1.45, "C19–H21": 1.17, "Mo1–C22": 2.28, "C22–C25": 1.52, "C25–C27": 1.45, "C27–C29": 1.45, "C29–H30": 1.15}, "bader_charge_e": -3.16, "bader_charges_e": {"Mo1": 0.78, "C2": -0.37, "C5": -0.19, "C7": -0.29, "C9": -0.35, "C12": -0.46, "C15": -0.21, "C17": -0.2, "C19": -0.35, "C22": -0.37, "C25": -0.43, "C27": -0.15, "C29": -0.38}, "work_function_eV": {"the_layer_alone": 3.94, "with_it": 3.48}, "wavenumbers_cm-1": "1067i 121 131 162 179 185 203 218 222 235 239 270 275 287 297 319 331 342 355 360 373 388 413 420 447 472 485 501 538 558 567 605 644 654 657 685 695 713 750 763 862 863 872 878 880 955 957 974 997 1003 1024 1030 1035 1055 1075 1079 1089 1092 1110 1111 1140 1163 1182 1197 1207 1307 1307 1316 1321 1326 1334 1355 1358 1364 1364 1766 2175 2282 2457 2656 2688 2778 2800 2838 2889 2937 2945 2974 2987 3004 3022 3022 3055", "to_the_nearest_spectators_Å": ["H13–H(l) 1.67", "H3–H(l) 1.81", "H10–H(l) 2.10"], "structure_Å": "Mo1 0.00 0.00 1.85; C2 -2.67 -5.47 1.78; H3 -1.72 -6.05 1.95; H4 -3.48 -5.97 2.32; C5 -2.58 -4.05 2.12; H6 -3.28 -3.62 2.85; C7 -1.38 -3.29 1.78; H8 -0.44 -3.86 1.96; C9 -1.30 -1.88 2.29; H10 -2.28 -1.57 2.69; H11 -0.57 -1.85 3.13; C12 2.77 1.90 1.62; H13 3.17 2.88 1.97; H14 3.72 1.25 1.77; C15 1.71 1.40 2.54; H16 1.35 2.16 3.23; C17 1.72 0.07 3.15; H18 1.51 0.01 4.22; C19 1.91 -1.13 2.38; H20 1.86 -2.06 2.96; H21 2.88 -1.14 1.72; C22 -1.90 1.19 2.26; H23 -1.22 1.80 2.90; H24 -2.41 0.43 2.88; C25 -2.96 2.07 1.63; H26 -1.98 3.22 1.57; C27 -4.28 1.81 2.18; H28 -4.33 1.09 3.02; C29 -5.51 2.44 1.74; H30 -5.56 3.58 1.86; H31 -6.41 2.05 2.26; Mo(s) -1.83 1.15 -0.09; Mo(s) -1.00 -1.47 -0.03; Mo(s) 1.01 1.34 0.09; Mo(s) 1.83 -1.36 0.03; Mo(s) -1.81 -6.52 -0.13; Mo(s) -2.75 -3.96 -0.03; Mo(s) 0.02 -3.97 -0.14; Mo(s) 3.77 1.17 -0.21; Mo(s) 2.76 3.79 -0.01; Mo(s) -4.49 1.27 0.01; Mo(s) -2.73 3.81 0.07; Mo(s) -5.56 3.81 -0.16; H(l) 2.43 4.36 2.21; H(l) -0.12 -6.05 2.81; H(l) -4.27 -1.81 2.09"}}, "doubts": ["The barrier to getting through the layer from the gas has no estimate here, and may be what limits this step.", "Some of these results are doubtful; see the notes after them."], "notes_on_the_results": {"doubts": ["In rev-vdW-DF2 1 of 7 starts of Mo(CH2CHCHCH2)3* on the clean face didn't stay as they were. The lowest of those became Mo(CH2CHCHCH2)2(CH2CHCHCH)* + H*, 3.44 eV above the given state, which may be short-lived."]}, "run_times": ["a search for a fragment's layers with the learned potential PET-MAD (190 atoms): 2,956 s on 16 vCPUs (AMD EPYC).", "anneals by molecular dynamics, and relaxations with a learned potential, and not DFT (130 atoms): 54 s on one shared H100.", "relaxations with a learned potential, and not DFT (130 atoms): 2 s on one shared H100.", "rev-vdW-DF2 relaxation of a slab in our DFT code, 4 runs (130 atoms): 182 to 592 s each on 16 vCPUs (AMD EPYC, Intel Xeon).", "rev-vdW-DF2 single point on a slab in our DFT code, with a search for lower electronic states, 3 runs (130 to 161 atoms): 123 to 1,471 s each on 16 vCPUs (AMD EPYC, Intel Xeon).", "a search for a fragment's poses with the learned potential PET-MAD (131 atoms): 1,728 s on 16 vCPUs (Intel Xeon).", "a search for a step's saddles with the learned potential PET-MAD, 4 runs (131 to 161 atoms): 722 to 3,198 s each on 16 vCPUs (AMD EPYC).", "a search for a fragment's poses among spectators with the learned potential PET-MAD (161 atoms): 463 s on 16 vCPUs (AMD EPYC).", "rev-vdW-DF2 search for a saddle and its ends in our DFT code, with the learned potential PET-MAD choosing the steps, 2 runs (161 atoms): 2,081 to 6,002 s each on 16 vCPUs (Intel Xeon).", "r²SCAN+rVV10 single point on a slab in our DFT code, with a search for lower electronic states, 2 runs (130 to 161 atoms): 268 to 285 s each on 16 vCPUs (AMD EPYC).", "optB88-vdW single point on a slab in our DFT code, with a search for lower electronic states, 2 runs (130 to 161 atoms): 149 to 171 s each on 16 vCPUs (AMD EPYC, Intel Xeon).", "RPBE single point on a slab in our DFT code, with a search for lower electronic states, 2 runs (130 to 161 atoms): 84 to 122 s each on 16 vCPUs (AMD EPYC).", "rev-vdW-DF2 force constants of an adsorbate by finite differences in our DFT code, 6 runs (161 atoms): 1,154 to 3,103 s each on 16 vCPUs (AMD EPYC, Intel Xeon)."]}